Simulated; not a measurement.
{"formula": "Ca3Se2S", "space_group": "Immm", "property": "lattice thermal conductivity", "of": {"temperature_K": 300}, "method": {"name": "the phonons' Boltzmann equation with three-phonon, four-phonon and isotope scattering, and wave-like tunnelling between branches, on forces from r²SCAN+rVV10", "program": "The DFT code, phono3py 4.13 and FourPhonon 1.3, with our own scripts for the force constants", "known_error": "In our test of r²SCAN near 300 K on 44 crystals that are bonded in three dimensions, it lay typically 13% above single crystals' measured values and 50% above polycrystals', and one in ten was off by a factor of 2."}, "notes": ["Se and S are ordered here on sites with like surroundings, over which a real sample may mix them at random. The conductivity is the ordered model's. Scattering by disorder is left out, so the disordered alloy's may be several times lower, above all where it mixes unlike masses.", "The conductivity is a mean over directions, for the perfect lattice as it is at 0 K, whether or not that survives to this temperature.", "The force constants were fitted to the forces in 156 randomly displaced supercells, with Born charges found by perturbation theory with r²SCAN.", "The strongest bonds set the cubic forces' share, which says little of a loosely held atom.", "The carriers' medians are weighted by the heat that each mode carries, and that of the free path needn't be the product of the other two. These medians follow whichever modes still carry the heat, so more scattering can raise them.", "Branches are counted from the lowest at each wavevector.", "The phonons' mesh has 2,210 wavevectors, and a listed mode's share of the heat is that of all its equivalent wavevectors together. The modes nearest Γ also stand for the longer waves that the mesh misses, so their shares, and those of the lowest frequencies, depend on the mesh.", "Tunnelling between branches is in the conductivity, and is left out of the shares of the heat and of the medians.", "The grains' walls are taken to scatter every phonon. The values by axis within one grain include tunnelling.", "An element's sites are numbered in the order in which the structure lists them.", "Wavevectors q are in the reciprocal axes of the conventional cell.", "The remaining notes are on the crystal's structure and ground state.", "The gap in r²SCAN+rVV10 is typically 20 to 30% too narrow, by our tests."], "values": {"conductivity_W_per_m_K": 11, "conductivity_by_axis_W_per_m_K": {"a": 11, "b": 13, "c": 9.9}, "isotopically_pure_conductivity_W_per_m_K": 12, "conductivity_in_100_nm_grains_W_per_m_K": 6.6, "conductivity_by_axis_within_one_100_nm_grain_W_per_m_K": {"a": 6.8, "b": 7.7, "c": 5.3}, "frequency_below_which_heat_is_carried_in_100_nm_grains_cm-1": {"50%": 98, "90%": 167}, "percent_of_heat_by_the_lowest_three_branches_in_100_nm_grains": 61, "lattice_thermal_diffusivity_mm2_per_s": 7.3, "isochoric_heat_capacity_MJ_per_m3_K": 1.57, "heat_carriers": {"median_free_path_nm": 43, "median_speed_km_per_s": 2.7, "median_lifetime_ps": 16, "percent_of_heat_capacity_that_carries_half_the_heat": 2.4}, "frequency_below_which_heat_is_carried_cm-1": {"50%": 71, "90%": 139}, "percent_of_heat_by_frequency_cm-1": {"0 to 20": 12, "20 to 40": 18, "40 to 60": 12, "60 to 80": 13, "80 to 100": 13, "100 to 120": 13, "120 to 140": 8, "140 to 160": 3, "160 to 180": 2, "over 180": 5}, "percent_of_heat_by_branch": {"1": 40, "2": 19, "3": 17, "4": 6, "5": 4, "6": 4, "7 to 18": 10}, "modes_that_carry_the_most_heat": [{"branch": 1, "at": "q = (0, 1/13, 0)", "equivalent_wavevectors": 2, "frequency_cm-1": 13, "speed_km_per_s": 3.0, "lifetime_ps": 990, "percent_of_heat": 3.1}, {"branch": 2, "at": "q = (0, 1/13, 0)", "equivalent_wavevectors": 2, "frequency_cm-1": 13, "speed_km_per_s": 3.0, "lifetime_ps": 960, "percent_of_heat": 3.0}, {"branch": 1, "at": "q = (1/17, 0, 0)", "equivalent_wavevectors": 2, "frequency_cm-1": 14, "speed_km_per_s": 3.0, "lifetime_ps": 800, "percent_of_heat": 2.9}, {"branch": 1, "at": "q = (0, 0, 1/5)", "equivalent_wavevectors": 2, "frequency_cm-1": 16, "speed_km_per_s": 3.0, "lifetime_ps": 580, "percent_of_heat": 2.5}, {"branch": 1, "at": "q = (1/17, 1/13, 1/5)", "equivalent_wavevectors": 8, "frequency_cm-1": 25, "speed_km_per_s": 3.0, "lifetime_ps": 220, "percent_of_heat": 2.5}, {"branch": 1, "at": "q = (1/17, 0, 1/5)", "equivalent_wavevectors": 4, "frequency_cm-1": 22, "speed_km_per_s": 2.9, "lifetime_ps": 370, "percent_of_heat": 2.3}, {"branch": 2, "at": "q = (1/17, 0, 1/5)", "equivalent_wavevectors": 4, "frequency_cm-1": 22, "speed_km_per_s": 3.0, "lifetime_ps": 280, "percent_of_heat": 1.9}, {"branch": 3, "at": "q = (0, 1/13, 1/5)", "equivalent_wavevectors": 4, "frequency_cm-1": 37, "speed_km_per_s": 5.2, "lifetime_ps": 69, "percent_of_heat": 1.4}], "heat_capacity_weighted_anharmonic_linewidth_percent_of_frequency": 0.8, "cubic_forces_at_classical_thermal_displacements_percent_of_harmonic": 17, "four_phonon_percent_of_heat_carrying_phonons_scattering": 9, "tunnelling_percent_of_conductivity": 1}, "structure": {"cell": {"a": 4.118, "b": 5.836, "c": 12.373}, "sites": [["Ca", "2a", 0, 0, 0], ["Ca", "4i", 0, 0, 0.3394], ["Se", "4j", 0.5, 0, 0.1677], ["S", "2d", 0.5, 0, 0.5]], "relaxed_in": "r²SCAN+rVV10", "starting_structure": "a calculated one from the Alexandria database"}, "ground_state": {"method": "r²SCAN+rVV10", "program": "dft", "energy_above_hull_meV_per_atom": 8, "magnetic_order": "none"}, "notes_on_the_results": {"notes": ["The conductivity would be 12% higher without four-phonon scattering, and unchanged in the relaxation-time approximation.", "Our own correction for the longest sound waves, which phono3py's mesh samples poorly, gives 9% of the conductivity.", "By the fitted force constants, the lowest optical mode at Γ is 116 cm⁻¹, moving the atoms mostly along b, with 73% of its kinetic energy on Se and 27% on Ca (27% on Ca2); and the lowest mode of the waves that double the cell, at the zone-boundary point q = (0, 0, 1), is 72 cm⁻¹, moving the atoms mostly along b, with 71% of its kinetic energy on Se and 29% on Ca (29% on Ca2). A mode can be low because its atoms are heavy, so these shares needn't show which atom is held most loosely.", "A separate calculation of its harmonic spectrum, by frozen waves, found no imaginary mode at its own wavevectors."]}, "run_times": {"this_property": ["Drawing of randomly displaced supercells: 1 s on 4 vCPUs (AMD EPYC).", "r²SCAN+rVV10 single point, 74 runs: from 7 s to 19 s (both of those: 30 atoms, 9 k-points) on 16 vCPUs, summing to 12 min.", "r²SCAN+rVV10 single point, 86 runs: from 9 s (18 atoms, 12 k-points) to 28 s (30 atoms, 8 k-points) on 4 vCPUs (AMD EPYC), summing to 23 min.", "r²SCAN DFPT permittivity and Born charges with their ground state (6 atoms, 64 k-points, further k-points of its own for the field's response): 30 s on 4 vCPUs (AMD EPYC).", "phono3py and FourPhonon, phonon Boltzmann transport with three-phonon scattering and randomly sampled four-phonon processes, after a fit of force constants to given forces (6 atoms, 2,210 three-phonon q-points): 7.7 min on 16 vCPUs (AMD EPYC).", "Together these used 6.8 vCPU-hours."]}}